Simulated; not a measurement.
{"formula": "TlCeMgCl6", "space_group": "P-31c", "property": "magnetic ground state among collinear orders", "method": {"name": "r²SCAN+U (U = 1 eV on Ce)", "program": "dft", "known_error": "On oxides and halides of Ce and uranium we have tested it on only two measured magnets, which are too few to give its error."}, "notes": ["The moments are spins alone, and a site's is that within a sphere whose radius is about 0.4 of its atom's shortest bond.", "The values with spin–orbit coupling rest on a further run, with no atom moved and the spins started along c. All the others leave it out. A small change in Ce's spin doesn't show that the coupling matters little.", "This is the lowest state found from seven collinear starts.", "The electrons with a U may settle in several states, and this is the lowest that a search found in this cell. The moment on Ce is the spin alone, without the orbital moment, which opposes the spin and is usually larger.", "In our tests on UO₂, CeO₂ and CeF₃, the gap in r²SCAN+U was about 1 to 3 eV too narrow (against the measured gaps in Chen and Kaltsoyannis, J. Phys. Chem. C 126, 11426, 2022; Lukens et al., Chemical Science, 2023; and Itoh et al., Journal of Luminescence, 2009)."], "caution": "Some of these results are doubtful; see the notes after them.", "values": {"magnetic_order": "ferromagnetic", "kind_of_order_is_decided_in_this_method": false, "net_moment_μB_per_formula_unit": 1.0, "magnetisation_T": 0.041, "site_moments_μB": {"Ce": 0.99}, "with_spin_orbit": {"sizes_of_spin_moments_μB": {"Ce": 0.98}, "net_spin_moment_μB_per_formula_unit": 0.99}, "without_it_on_the_same_k_points": {"sizes_of_spin_moments_μB": {"Ce": 0.99}, "net_spin_moment_μB_per_formula_unit": 1.0}}, "structure": {"cell": {"a": 6.94, "c": 13.631}, "sites": [["Tl", "2b", 0, 0, 0], ["Ce", "2c", "1/3", "2/3", 0.25], ["Mg", "2d", "2/3", "1/3", 0.25], ["Cl", "12i", 0.0274, 0.3837, 0.6418]], "relaxed_in": "r²SCAN+U (U = 1 eV on Ce)", "starting_structure": "a calculated one from the Alexandria database"}, "ground_state": {"method": "r²SCAN+U", "program": "dft", "energy_above_hull_meV_per_atom": 47}, "notes_on_the_results": {"notes": ["The lowest orders that were compared lie within 1 meV per magnetic atom of each other, so in this method the crystal would order only below about 10 K, if at all, unless other pairs of spins couple more strongly.", "The magnetic order is undecided, since the lowest states are too close to rank with confidence. One of them has opposed spins and no net moment, and the values are for another."]}}